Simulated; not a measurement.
{"formula": "CaSnSe3", "space_group": "R-3", "property": "band gap", "method": {"name": "HSE06, without phonons or spin–orbit coupling, but for the values that name the coupling", "program": "dft", "known_error": "In our tests on 150 semiconductors to which it gave 1 to 4 eV, HSE06 missed the measured gap by 0.3 eV on average, and was up to about 1 eV too narrow in ionic ones."}, "notes": ["HSE06's band edges were sought on its k-mesh, at points where the ground state's bands lie at or near their edges, and where its own levels pointed to a narrower gap. So a place that symmetry doesn't fix is usually taken from those bands, and is only rough.", "The change that spin–orbit coupling makes to the gap is from HSE06 made self-consistent with it.", "In our tests on 16 gaps under 4 eV, HSE06 with the coupling was 0.2 eV narrower than measured on average, and it can be 1 eV narrower in an ionic crystal.", "Coordinates of k are in the reciprocal axes of the conventional cell."], "values": {"band_gap_eV": 1.61, "gap_type": "indirect", "valence_top_at": "near k = (0.22, −0.11, 0.83)", "conduction_bottom_at": "Γ", "least_direct_gap_eV": 1.83, "least_direct_gap_at": "Γ", "band_gap_with_spin_orbit_eV": 1.55, "least_direct_gap_with_spin_orbit_eV": 1.7}, "structure": {"cell": {"a": 6.995, "c": 19.361}, "sites": [["Ca", "6c", 0, 0, 0.1437], ["Sn", "6c", 0, 0, 0.3416], ["Se", "18f", 0.0166, 0.3792, 0.9201]], "relaxed_in": "r²SCAN+rVV10", "starting_structure": "a calculated one from the Alexandria database"}, "ground_state": {"method": "r²SCAN+rVV10", "program": "dft", "energy_above_hull_meV_per_atom": 110, "band_gap_eV": 1.28, "band_gap_with_spin_orbit_eV": 1.23, "magnetic_order": "none"}, "run_times": {"this_property": ["HSE06 single point with band energies, 2 runs (10 atoms): 15 s (16 k-points, bands at 2 k-points) and 33 s (4×4×4 k-mesh, bands at 3 k-points) on 16 vCPUs (AMD EPYC).", "HSE06+SOC single point with band energies (10 atoms, 16 k-points, bands at 2 k-points): 3.0 min on 16 vCPUs (AMD EPYC).", "Together these used 60 vCPU-minutes."]}}